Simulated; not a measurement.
{"formula": "La3Al3Sn2", "space_group": "Cmcm", "property": "optical response and colour of a metal", "method": {"name": "r²SCAN", "program": "dft", "known_error": "In our tests on 21 metals, its reflectance near 633 nm missed the measured one by 4 percentage points in the median, but by 19 to 28 in copper, TiN and AuAl₂, and in an earlier test by 38 in VN."}, "notes": ["The spectrum is that of independent particles, without local fields or spin–orbit coupling. The free electrons' damping isn't calculated, but taken as 0.1 eV. The transitions between bands are smeared by 0.1 eV, and their lifetimes, which would smooth peaks and dips, are left out.", "A reflectance is a flat surface's at normal incidence, and the colour is that of its mirror reflection in daylight. They and ε are means over polarisations. The film is free-standing and has that mean ε, and the sunlight is AM1.5G. The sphere is far smaller than the wavelength, and a value for a range is a mean over photon energy.", "r²SCAN misplaces the f levels of La, so the transitions from or to them are unreliable.", "The lowest plasmon is taken as the first energy at which ε₁ rises through zero with an ε₂ under 2, or under 5 if that zero is sharp. The strongest peak of energy loss can lie far higher. Over 8 eV ε₁ often grazes zero, so the plasmon can be many eV wide, and another zero could have counted. Its energy hasn't been tested against measurement."], "values": {"unscreened_plasma_energy_of_free_electrons_eV": 2.31, "least_unscreened_plasma_energy_over_polarisations_eV": 2.22, "polarisation_of_plasmon_and_onset": "none, as they are those of the mean ε", "lowest_plasmon_eV": 12.75, "interband_onset_eV": null, "reflectance_percent": {"450 nm": 49, "550 nm": 47, "633 nm": 47, "650 nm": 48}, "permittivity_at_633_nm": {"ε1": 3.8, "ε2": 17}, "interband_ε2": {"0.5 eV": 40, "0.75 eV": 34, "1 eV": 25, "1.25 eV": 22, "1.5 eV": 21, "2 eV": 17, "3 eV": 14, "5 eV": 8.3}, "colour_CIELAB": {"L*": 75, "a*": 0, "b*": -1, "C*": 1}, "sunlight_absorbed_by_an_opaque_piece_percent": 49, "daylight_through_a_10_nm_film_percent": 26, "width_of_hyperbolic_range_eV": 0.0, "absorption_of_a_small_sphere_in_water_um2_per_um3": {"400 to 700 nm": 15, "700 to 1350 nm": 5.8}, "mean_interband_ε2_from_800_to_2500_nm": 27}, "structure": {"cell": {"a": 4.472, "b": 12.022, "c": 16.745}, "sites": [["La", "4c", 0, 0.0704, 0.25], ["La", "8f", 0, 0.3622, 0.0931], ["Al", "4c", 0, 0.8028, 0.25], ["Al", "8f", 0, 0.0611, 0.0597], ["Sn", "8f", 0, 0.3429, 0.616]], "relaxed_in": "r²SCAN", "starting_structure": "a guess, made by putting other elements into a known structure and scaling its cell"}, "ground_state": {"method": "r²SCAN", "program": "dft", "energy_above_hull_meV_per_atom": 78, "magnetic_order": "none"}, "notes_on_the_results": {"notes": ["The free electrons' plasma energy is 2.31 eV (2.3 along a, 2.4 along b and 2.2 along c). The mean ε₁ first rises through zero at 0.48 eV, but with an ε₂ of 46 that is too damped to count as a plasmon. The lowest zero that is sharp, or has little loss, is the plasmon at 12.75 eV.", "The mean ε₂ of the transitions between bands is already over 1 at 0.3 eV, the lowest energy that is looked at, so no onset is given. A clear window, in which it stays under 1 just above the plasmon, is looked for only where the plasmon lies under 5 eV.", "At 633 nm, depending on the polarisation, it reflects 49% along a, 45% along b and 48% along c, a contrast of 4 points.", "The absorption of a small sphere of it in water has no strong, clear peak between 0.5 and 5 eV, but rises to 64 μm² per μm³ by 5 eV. The sphere's plasmon needs ε₁ near −3.5 and a small ε₂.", "From 2.82 eV to 3.72 eV, ε₁ is negative for one polarisation and positive for another, and that is the widest of several such stretches. But to count as hyperbolic it has to be larger in size than ε₂ in both, and no such range is 0.05 eV wide. Within that stretch it comes nearest at 3.36 eV, where ε is −2.4 + 14i along a, 0.95 + 12i along b and −0.09 + 13i along c."]}, "run_times": {"this_property": ["r²SCAN single point with independent-particle optics (16 atoms, 180 k-points, 266 bands, k·p interpolation between the k-points): 1.8 min on 16 vCPUs (AMD EPYC)."]}}